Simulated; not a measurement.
{"formula": "BaSrAg2As2", "space_group": "P-3m1", "property": "Seebeck coefficient against doping and temperature", "of": {"carriers": "electrons"}, "method": {"name": "Boltzmann equation at a constant relaxation time, on r²SCAN's bands with spin–orbit coupling and without rVV10", "program": "The DFT code and BoltzTraP2 26.3.1", "known_error": "In our tests on 18 doped crystals with gaps under 1 eV in r²SCAN, it missed 76 measured coefficients by 24 μV/K in the median, and nine in ten by under 100. Our checks add no k-points between the lines that a note describes, so a value can occasionally be off by several times what they show, above all where many bands cross near an edge, as in a supercell."}, "notes": ["Each mass is that of one parabolic band with as many electrons and the same conductivity or Seebeck coefficient. Those are of the electrons alone, and count the undoped crystal's own among them.", "The values without an axis are for grains of all orientations side by side.", "While one sign of carrier conducts, the coefficient depends on how the relaxation time changes with energy, and not on its length. The second set of values has scattering in proportion to the density of states, which in doped crystals missed measurements by more, nearly always falling short, and sometimes had the wrong sign.", "The highest power factor is sought among the dopings of 10¹⁷ to 10²¹ per cm³ that give the coefficient the carriers' own sign, and leave the Fermi level within 0.5 eV of the gap.", "Doping only moves the Fermi level in the static crystal's bands, which is crude at 10²¹ per cm³. Phonon drag and polarons are left out, and whether the crystal can be so doped or so heated isn't calculated."], "caution": "Some of these results are doubtful; see the notes after them.", "values": {"net_doping_per_cm3": [1e+18, 1e+19, 1e+20, 1e+21], "seebeck_coefficient_microvolt_per_K": {"300 K": [-236, -182, -159, -52], "600 K": [-162, -369, -241, -97], "900 K": [55, -149, -290, -133]}, "seebeck_coefficient_with_scattering_by_density_of_states_microvolt_per_K": {"300 K": [-130, -12, 110, -32], "600 K": [-184, -150, 6, 13], "900 K": [-2, -87, -63, 26]}, "seebeck_coefficient_by_axis_microvolt_per_K": {"a": {"300 K": [-237, -185, -161, -51], "600 K": [-173, -372, -242, -95], "900 K": [47, -157, -290, -130]}, "c": {"300 K": [-219, -134, -99, -79], "600 K": [31, -308, -216, -140], "900 K": [173, 4, -301, -194]}}, "conductivity_over_relaxation_time_1e18_per_ohm_m_s": {"300 K": [0.3, 1.5, 7.0, 43], "600 K": [0.18, 0.74, 5.7, 42], "900 K": [1.1, 1.1, 4.9, 39]}, "conductivity_over_relaxation_time_by_axis_1e18_per_ohm_m_s": {"a": {"300 K": [0.42, 2.1, 10, 63], "600 K": [0.26, 1.1, 8.2, 60], "900 K": [1.5, 1.5, 7.1, 57]}, "c": {"300 K": [0.05, 0.24, 0.72, 3.4], "600 K": [0.03, 0.088, 0.55, 3.9], "900 K": [0.2, 0.16, 0.51, 4.5]}}, "undoped_seebeck_coefficient_microvolt_per_K": {"300 K": -189, "600 K": 62, "900 K": 78}, "undoped_seebeck_coefficient_with_scattering_by_density_of_states_microvolt_per_K": {"300 K": -396, "600 K": -91, "900 K": 10}, "undoped_seebeck_coefficient_by_axis_microvolt_per_K": {"a": {"300 K": -193, "600 K": 51, "900 K": 70}, "c": {"300 K": -134, "600 K": 220, "900 K": 186}}, "undoped_conductivity_over_relaxation_time_1e18_per_ohm_m_s": {"300 K": 0.0036, "600 K": 0.18, "900 K": 1.1}, "undoped_conductivity_over_relaxation_time_by_axis_1e18_per_ohm_m_s": {"a": {"300 K": 0.0051, "600 K": 0.25, "900 K": 1.5}, "c": {"300 K": 0.00064, "600 K": 0.035, "900 K": 0.21}}, "undoped_carriers_of_each_sign_per_cm3": {"300 K": 6700000000000000.0, "600 K": 8.7e+17, "900 K": 6.6e+18}, "fermi_level_above_the_conduction_band_bottom_eV": {"300 K": [0.02, 0.09, 0.16, 0.3], "600 K": [-0.12, -0.02, 0.11, 0.29], "900 K": [-0.18, -0.13, 0.04, 0.27]}, "conductivity_mass_in_electron_masses": {"300 K": [0.095, 0.19, 0.41, 0.65], "600 K": [0.37, 0.39, 0.5, 0.68], "900 K": [0.54, 0.54, 0.58, 0.71]}, "seebeck_mass_in_electron_masses": {"300 K": [0.13, 0.38, 1.4, 1.7], "600 K": [0.88, 0.99, 1.5, 1.7], "900 K": [1.4, 1.4, 1.6, 1.7]}, "highest_power_factor_over_relaxation_time_1e10_W_per_m_K2_s": {"300 K": 21, "600 K": 45, "900 K": 71}, "doping_at_that_power_factor_per_cm3": {"300 K": 3e+20, "600 K": 4e+20, "900 K": 7e+20}, "seebeck_coefficient_at_that_power_factor_microvolt_per_K": {"300 K": -120, "600 K": -150, "900 K": -156}, "gap_of_these_bands_eV": 0.26}, "structure": {"cell": {"a": 4.565, "c": 8.581}, "sites": [["Ba", "1a", 0, 0, 0], ["Sr", "1b", 0, 0, 0.5], ["Ag", "2d", "1/3", "2/3", 0.2671], ["As", "2d", "1/3", "2/3", 0.7402]], "relaxed_in": "r²SCAN+rVV10", "starting_structure": "a calculated one from the Open Quantum Materials Database"}, "ground_state": {"method": "r²SCAN+rVV10", "program": "dft", "energy_above_hull_meV_per_atom": 0, "magnetic_order": "none"}, "notes_on_the_results": {"notes": ["The undoped crystal's own electrons and holes change the coefficient by 10 μV/K or more up to 10¹⁹ per cm³ at 600 K and up to 10¹⁹ at 900 K, and the second set's often at heavier doping and lower temperature too. Those values, of which some even have their sign reversed, hang on the gap, and on giving electrons and holes the same relaxation time. r²SCAN usually makes a gap too narrow. HSE06 gives these bands a gap of 0.52 eV.", "The bands have a gap of 0.26 eV, against a gap of 0.31 eV without spin–orbit coupling.", "Within 0.3 eV of their bottom, the conduction bands have minima at Γ (one valley) and at M (3 valleys, 0.15 eV higher). Valleys with a barrier of under 15 meV between them count as one. Where two bands cross, the interpolation can make the crossing look like a valley.", "The sums count the calculated bands' states within 1.2 eV of the band edges, with BoltzTraP2's limit on the Fermi function's argument (fd._FD_XMAX) set to 60. For the second set, our script finds the mean squared velocity at each energy in bins of 0.005 meV, on up to eight randomly shifted k-meshes.", "BoltzTraP2 interpolated the bands from 377 k-points that symmetry leaves distinct, and misses further points near the edges by about 1 meV. The crystal's lattice planes lie up to 8.6 Å apart, so each k-point near a band edge was put on a line of 20 across the zone, at right angles to those planes. As a check, the sums were repeated with lines of half as many, and with a Fourier series that is smoother from one line to the next, and on a coarser mesh of the interpolated bands, each time with other random shifts. That changes the given tables of Seebeck coefficients and conductivities by 4% or less, with a coefficient's size taken as at least 86 μV/K and at most 500.", "The undoped values hang on the gap, and the coefficient above all on the assumption that electrons and holes have the same relaxation time. At 600 K the two sets disagree even in its sign, so the bands alone don't settle it. At 300 K they hold only for a perfect crystal, since a real one's defects can outnumber so few carriers.", "The remaining notes are on the crystal's structure and ground state.", "In r²SCAN+rVV10, a gap as narrow as this crystal's is often half the real one, or less."]}, "run_times": {"this_property": ["r²SCAN single point, 2 runs (6 atoms): 4 s (75 k-points) and 11 s (320 k-points) on 4 vCPUs (AMD EPYC).", "r²SCAN single point with band energies, 2 runs (6 atoms, 196 k-points): 9 s (bands at 25 k-points) and 20 s (bands at 117 k-points) on 4 vCPUs (AMD EPYC).", "r²SCAN+SOC single point with band energies, 4 runs (6 atoms, 196 k-points): from 10 s (bands at 26 k-points) to 19 s (bands at 86 k-points) on 16 vCPUs (AMD EPYC), summing to 51 s.", "r²SCAN+SOC single point with band energies (6 atoms, 196 k-points, bands at 249 k-points): 3.1 min on 4 vCPUs (Intel Xeon).", "BoltzTraP2, band interpolation and Boltzmann transport, 4 runs (6 atoms, 7 bands): from 21 s to 43 s (both of those: 377 irreducible k-points) on 4 vCPUs (AMD EPYC), summing to 2.2 min.", "BoltzTraP2, band interpolation and search for valleys (6 atoms, 7 bands, 134 irreducible k-points): 10 s on 4 vCPUs (AMD EPYC).", "Together these used 39 vCPU-minutes."]}}